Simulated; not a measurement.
{"formula": "BaCu2SnS4", "space_group": "P3_121", "property": "effective masses", "method": {"name": "r²SCAN without spin–orbit coupling or phonons, as the bare bands' conductivity masses, averaged over each edge's carriers at 300 K", "program": "The DFT code and BoltzTraP2 26.3.1"}, "notes": ["A carrier's mass is the harmonic mean over directions.", "The distance to the next band is the least at one k-point, among the states within 0.1 eV of the edge.", "The remaining notes are on the crystal's structure and ground state.", "r²SCAN puts Cu's and Ag's filled d levels too high, so such a compound's gap is typically 0.6 to 1.1 eV too narrow, and can close."], "caution": "Some of these results are doubtful; see the notes after them.", "values": {"electron_mass_mₑ": 0.19, "electron_masses_by_direction_mₑ": {"in the ab plane": 0.18, "along c": 0.2}, "electron_density_of_states_mass_mₑ": 0.17, "effective_density_of_conduction_states_at_300_K_per_cm3": 1.8e+18, "conduction_bottom_at": "Γ", "distance_to_the_next_conduction_band_eV": 0.74, "hole_mass_mₑ": 1.2, "hole_masses_by_direction_mₑ": {"in the ab plane": 0.9, "along c": 3.4}, "hole_density_of_states_mass_mₑ": 1.4, "effective_density_of_valence_states_at_300_K_per_cm3": 4.3e+19, "valence_top_at": "Γ", "distance_to_the_next_valence_band_eV": 0.0}, "structure": {"cell": {"a": 6.389, "c": 15.718}, "sites": [["Ba", "3a", 0.4261, 0, "1/3"], ["Cu", "6c", 0.0635, 0.4321, 0.4214], ["Sn", "3b", 0.2945, 0, "5/6"], ["S", "6c", 0.0601, 0.5582, 0.0469], ["S", "6c", 0.1124, 0.7653, 0.502]], "relaxed_in": "r²SCAN", "starting_structure": "a calculated one from the Materials Project"}, "ground_state": {"method": "r²SCAN", "program": "dft", "energy_above_hull_meV_per_atom": 0, "magnetic_order": "none"}, "notes_on_the_results": {"notes": ["The gap of these bands, 0.76 eV, is well under HSE06's with spin–orbit coupling, 1.60, so a light band's mass is probably too light."], "on_the_method": {"known_error": "These bands' gap is far from HSE06's, which our tests don't cover, and a light band's mass can then be off by a factor of two or more."}}, "run_times": {"this_property": ["r²SCAN single point with band energies, 6 runs (24 atoms, 50 k-points): from 17 s (bands at 19 k-points) to 1.9 min (bands at 320 k-points) on 16 vCPUs (AMD EPYC), summing to 6.0 min.", "r²SCAN single point with band energies (24 atoms, 50 k-points, bands at 1 k-point): 23 s on 4 vCPUs (AMD EPYC).", "BoltzTraP2, band interpolation and Boltzmann transport (24 atoms, 7 bands, 221 irreducible k-points): 9 s on 4 vCPUs (AMD EPYC).", "Together these used 98 vCPU-minutes."]}}